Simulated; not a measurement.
{"formula": "GdScO3", "space_group": "Pnma", "property": "relaxed structure and ground state", "method": {"name": "rev-vdW-DF2", "program": "VASP 6.6.1", "in_general": "The crystal is relaxed with density functional theory in VASP, a plane-wave PAW code, using rev-vdW-DF2, a nonlocal van der Waals functional, with spin. DFT starts from a learned potential's guess (PET-MAD or PET-OMat) where that lies near the starting structure, and from the starting structure too where the guess goes far. A few collinear magnetic orders are tried wherever a moment survives, and the relaxation keeps the starting symmetry unless such an order lowers it. All this is at 0 K, for perfectly ordered crystals, without zero-point energy, spin–orbit coupling or a Hubbard U. VASP gives the energies, forces and stresses, and our own optimiser moves the atoms and the cell, with the stress corrected for the finite cutoff."}, "structure": {"cell": {"a": 5.755, "b": 7.942, "c": 5.481}, "sites": [["Gd", "4c", 0.0609, 0.25, 0.4821], ["Sc", "4a", 0, 0, 0], ["O", "4c", 0.4497, 0.25, 0.6224], ["O", "8d", 0.1952, 0.5638, 0.6926]], "relaxed_in": "rev-vdW-DF2", "starting_structure": "a measured one from the Crystallography Open Database", "before_relaxation": {"space_group": "Pnma", "cell": {"a": 5.742, "b": 7.926, "c": 5.482}, "sites": [["Gd", "4c", 0.0594, 0.25, 0.4839], ["Sc", "4a", 0, 0, 0], ["O", "4c", 0.4494, 0.25, 0.6201], ["O", "8d", 0.1956, 0.5623, 0.6927]]}}, "values": {"volume_Å3_per_atom": 12.53, "density_g_per_cm3": 6.63, "formation_energy_eV_per_atom": -3.715, "band_gap_eV": 3.29, "least_direct_gap_eV": 3.29, "magnetic_order": "antiferromagnetic", "net_spin_moment_μB_per_formula_unit": 0.0, "largest_atomic_spin_moment_μB": 6.79}, "measured": ["Measured at an unlisted temperature: a = 5.742 Å, b = 7.926 Å and c = 5.482 Å (Zhurnal Neorganicheskoi Khimii 32, 2087, 1987; COD 1539552). The relaxed volume is 0.4% larger. In the measured cell, the relaxed fractional coordinates put every atom within 0.02 Å of its measured place."], "notes_on_the_results": {"notes": ["Relaxed GdScO₃: space group Pnma, 20 atoms in the primitive cell, 12.53 Å³ per atom, 6.63 g/cm³", "Neighbours: Gd has 8 O at 2.26 to 2.85 Å [1 more O at 3.37 Å]. Sc has 6 O (2 at 2.09, 2 at 2.11 and 2 at 2.12 Å) [ScO₆ octahedron]. O1 has 2 Sc at 2.12 Å and 2 Gd at 2.26 and 2.37 Å. O2 has 2 Sc at 2.09 and 2.11 Å and 3 Gd (1 at 2.30, 1 at 2.58 and 1 at 2.85 Å). The shortest Gd–Sc distance is 3.22 Å, Gd–Gd 3.84 Å and Sc–Sc 3.97 Å.", "Formation energy: −3.715 eV per atom, from hcp Gd (space group P6_3/mmc, antiferromagnetic in rev-vdW-DF2, unlike the real metal), hcp Sc (space group P6_3/mmc) and O₂ molecules.", "Magnetism: antiferromagnetic, with no net moment. Spins are opposed in all of the Gd–Gd pairs at 3.84 Å and in all at 4.04 Å. The spins form alternating (110) layers, 2.3 Å apart. The pairs that O bridges at over 140° are Gd–O–Gd at 5.29 Å (154°), all parallel. The moments within atomic spheres, whose radii are about 0.4 of each atom's shortest bond and so grow with it, are Gd ±6.79 μB.", "This is the lowest state found from 14 collinear starts. On the structure relaxed from parallel spins, rougher runs with fewer k-points give the states these energies in meV per Gd, by the share of Gd–Gd pairs that are opposed: this order (all at 3.84 Å, all at 4.04 Å, all at 4.11 Å and none at 5.29 Å), −2.6; all at 3.84 Å, half at 4.04 Å, all at 4.11 Å and half at 5.29 Å, −2.5; half at 3.84 Å, half at 4.04 Å, half at 4.11 Å and half at 5.29 Å, −2.4; all at 3.84 Å, none at 4.04 Å, all at 4.11 Å and all at 5.29 Å, −1.8; parallel, 0. With the full k-points, and relaxed only where that promised a gain, this state lies 2.6 meV per Gd below parallel spins. This order promised next to none, so its structure is the one to which the parallel start relaxed. The list leaves out further states, from −1.7 up.", "Band gap (rev-vdW-DF2): 3.29 eV, direct, at Γ."]}, "run_times": {"this_calculation": ["VASP, rev-vdW-DF2 single point, 20 runs (spin-polarised): from 2.0 min (20 atoms, 24 k-points, light settings) to 12 min (40 atoms, 16 k-points, light settings) on 32 vCPUs, summing to 1.9 h.", "The learned potential PET-OMat, finite-difference Hessian to precondition DFT's relaxation (20 atoms): 9 s on 4 vCPUs (Intel Xeon).", "VASP, rev-vdW-DF2 relaxation (20 atoms, 24 k-points, spin-polarised, 3 steps): 7.7 min on 32 vCPUs (Intel Xeon).", "VASP, rev-vdW-DF2 single point with band energies (20 atoms, 90 k-points, bands at 98 k-points, spin-polarised): 14 min on 32 vCPUs (AMD EPYC).", "Together these used 73 vCPU-hours."]}}